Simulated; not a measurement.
{"series": "Al in place of the oxide's cation, in a stack of monoclinic HfO₂(001) between Ti₃AlC(001) electrodes, by its depth", "what_changes": "its depth", "about": "These values are gathered from the members' own records, and the series may have further members that aren't given here. A pair of members is compared in the methods that have both. The methods disagree on it if two put it in opposite orders, each by more than any stated margin, and it's otherwise too close to tell if one is within that margin. Signs are counted likewise. A percentage is null where the mean size is within the margin. Agreement between methods doesn't show that they're right.", "quantities": [{"quantity": "the formation energy at the electrode's Fermi level, with atoms from their elements, in eV", "methods_and_checks": ["Plane-wave PAW DFT, with waves that fade out about a cutoff of 510 eV and end at 561, a shifted 2×2×1 k-mesh and 0.2 eV of Gaussian smearing, extrapolated to none. The meta-GGA r²SCAN relaxed all the atoms, and so did the screened hybrid HSE06 for a defect that was put over 3.5 Å into the oxide. The other values, with the meta-GGA LAK's and the GGA PBEsol's, are single points on r²SCAN's structures. Each functional's last run had a search for lower electronic states, and a free spin unless a note says otherwise. A hybrid gives the oxide the widest gap of these, and is the least suited to the metal. Against 10 measured barriers for electrons, in stacks with stoichiometric interfaces, HSE06 was 1.34 eV off on average (42% of their size), mostly too low. That failed our check, as it did no better between like cases than predicting no change. Against 8 measured barriers for electrons, in stacks with oxidised interfaces, HSE06 was 0.80 eV off on average (25% of their size), mostly too low. That failed our check, as it did no better between like cases than predicting no change. A defect's shift of the barrier had the measured sign in 9 of 9 cases in HSE06, as a median over sites, though 7 of those medians were under 0.1 eV. No formation energy or size of a shift was checked. The cell is neutral, so any charge on the defect comes from the electrodes, whose Fermi level sets it. Every value is for this cell's 7.5 × 10¹³ defects per cm², with no correction to a lone defect. Inside the oxide that density favours smaller charges, lowers a positive defect's levels and raises a negative one's. No value has vibrations or temperature."], "members": [{"member": "2.8 Å from the electrode's outer plane at interface 1, where Hf114 had six O", "note": "In PBEsol the oxide's inner atoms hold a little charge at the Fermi level, in the tails of the electrode's states or in states of their own. With a free spin HSE06 makes a false magnet of this electrode (0.12 μB on its average atom), so its values here have no spin. In LAK and r²SCAN the spins of far atoms differ from the clean stack's, which adds noise to that energy.", "HSE06": 0.82, "LAK": 0.75, "r²SCAN": 0.85, "PBEsol": 0.97}, {"member": "5.2 Å from the electrode's outer plane at interface 1, in the monoclinic HfO₂, where Hf140 had seven O", "note": "Its charge state is −1 in HSE06, LAK and r²SCAN. With a free spin HSE06 makes a false magnet of this electrode (0.12 μB on its average atom), so its values here have no spin.", "HSE06": 1.37, "LAK": 1.36, "r²SCAN": 1.41}, {"member": "8.5 Å from the electrode's outer plane at interface 2, in the monoclinic HfO₂, where Hf197 had seven O", "note": "Its charge state is −1 in HSE06, LAK and r²SCAN. With a free spin HSE06 makes a false magnet of this electrode (0.12 μB on its average atom), so its values here have no spin. In LAK the spins of far atoms differ from the clean stack's, which adds noise to that energy.", "HSE06": 1.67, "LAK": 1.73, "r²SCAN": 1.71}], "agreement": {"margin": 0.05, "all methods": {"on_each_member's_sign": {"agree": 3, "disagree": 0}, "on_each_pair's_order": {"agree": 3, "disagree": 0}}, "LAK against HSE06": {"on_each_member's_sign": {"agree": 3, "disagree": 0}, "on_each_pair's_order": {"agree": 3, "disagree": 0}, "mean_difference": -0.00667, "mean_absolute_difference_as_percent_of_the_mean_size": 3.6, "mean_absolute_difference_in_changes_between_members_as_percent_of_their_mean_size": 15.3}, "r²SCAN against HSE06": {"on_each_member's_sign": {"agree": 3, "disagree": 0}, "on_each_pair's_order": {"agree": 3, "disagree": 0}, "mean_difference": 0.0367, "mean_absolute_difference_as_percent_of_the_mean_size": 2.8, "mean_absolute_difference_in_changes_between_members_as_percent_of_their_mean_size": 1.2}}}]}